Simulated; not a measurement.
{"formula": "C11H10O2", "space_group": "P-1", "property": "relaxed structure and formation energy", "method": {"name": "r²SCAN+rVV10", "program": "dft", "known_error": "On molecular and organic crystals with hydrogen in our tests, none with a Hubbard U, it put 14 formation energies 0.1 eV per atom below their measured enthalpies, and made volumes 5% too small, on average. Its competing phases and elements may have used any of our builds. Put on one zero, their energies agreed within 0.13 meV per atom in nine of ten, but about one magnetic run in fifty ended in another state."}, "notes": ["The hull is built from a list of measured and predicted phases of these elements, in the same method. Most of those were relaxed by a learned potential and then loosely by DFT, which in a few left the potential's cell as it was.", "The formation energy leaves out zero-point energy, which matters with so much hydrogen.", "The cohesive energy is relative to free atoms, and not to free molecules.", "An organic compound can lie far above the hull and still keep, since its bonds change only over high barriers.", "The groups are judged by their atoms' distances, and leave out bonds to metals.", "A label such as C1 counts that element's sites, in the structure's order.", "The formation energy is relative to graphite, H₂ molecules and O₂ molecules.", "Our list of phases has no other structure of this formula, so none was compared.", "In a crystal of molecules, the gap in r²SCAN+rVV10 was typically 35 to 45% narrower than by G₀W₀ in our tests."], "values": {"formation_energy_eV_per_atom": -0.201, "energy_above_hull_meV_per_atom": 161, "cohesive_energy_eV_per_atom": 5.15, "band_gap_eV": 2.92, "gap_is_direct": false, "least_direct_gap_eV": 3.03, "density_g_per_cm3": 1.43, "volume_Å3_per_atom": 8.78, "magnetic_order": "none", "covalent_groups_of_non_metals_per_formula_unit": {"C11H10O2": 1}, "dimensions_of_bonding": 0, "is_polar": false, "nearest_neighbours_Å": {"C–H": 1.08, "C–O": 1.22, "C–C": 1.35}, "neighbours": {"C1, C5, C7 and C9": "1 H at 1.08 to 1.09 Å and 2 C at 1.35 to 1.43 Å (C–C–C 119 to 122°)", "C2 and C11": "3 H at 1.09 to 1.10 Å and 1 C at 1.49 to 1.50 Å", "C3, C4 and C8": "3 C at 1.35 to 1.50 Å", "C6": "1 O at 1.37 Å and 2 C at 1.39 and 1.40 Å", "C10": "2 O at 1.22 and 1.38 Å and 1 C at 1.45 Å", "H1, H2, H3, H4, H5, H6, H7, H8, H9 and H10": "1 C at 1.08 to 1.10 Å", "O1": "2 C at 1.37 and 1.38 Å (122° apart)", "O2": "1 C at 1.22 Å"}, "lowest_mixture_of_other_formulas": [{"formula": "C", "share_of_atoms": 0.413}, {"formula": "CH4", "space_group": "I-43m", "share_of_atoms": 0.326, "formation_energy_eV_per_atom": -0.258, "structure_is_from": "the Materials Project"}, {"formula": "H2O", "space_group": "R-3", "share_of_atoms": 0.261, "formation_energy_eV_per_atom": -1.067, "structure_is_from": "the Materials Project"}], "energy_above_that_mixture_meV_per_atom": 161}, "measured": ["Measured at an unlisted temperature: a = 6.352 Å, b = 7.033 Å, c = 10.437 Å, α = 83.30°, β = 77.06° and γ = 77.61° (Nair et al., Organic & biomolecular chemistry, 2011; COD 7151929). The relaxed volume is 8.8% smaller. In the measured cell, the relaxed fractional coordinates put every atom but H within 0.23 Å of its measured place, and every H within 0.44 Å. A measured place of H is often rough, above all where it was found with X-rays, which hardly see H and put it too near the atom that it is bonded to.", "Measured: volume 9.74 Å³/atom (150 K, diffraction).", "Measured: volume 9.62 Å³/atom (293 K, diffraction)."], "structure": {"cell": {"a": 6.248, "b": 6.646, "c": 10.21, "alpha": 83.9, "beta": 77.06, "gamma": 78.31}, "sites": [["C", "2i", 0.0082, 0.3126, 0.216], ["C", "2i", 0.0789, 0.803, 0.1366], ["C", "2i", 0.0906, 0.7786, 0.2816], ["C", "2i", 0.0713, 0.2352, 0.4793], ["C", "2i", 0.0921, 0.206, 0.6167], ["C", "2i", 0.1437, 0.7125, 0.5478], ["C", "2i", 0.1763, 0.671, 0.6786], ["C", "2i", 0.2266, 0.2561, 0.238], ["C", "2i", 0.2542, 0.2182, 0.3703], ["C", "2i", 0.3118, 0.7369, 0.3121], ["C", "2i", 0.4251, 0.2424, 0.1231], ["H", "2i", 0.0175, 0.6547, 0.8864], ["H", "2i", 0.0938, 0.1804, 0.874], ["H", "2i", 0.1472, 0.9371, 0.087], ["H", "2i", 0.1798, 0.6697, 0.084], ["H", "2i", 0.2578, 0.1766, 0.6397], ["H", "2i", 0.3434, 0.6211, 0.6966], ["H", "2i", 0.3818, 0.2277, 0.0272], ["H", "2i", 0.4204, 0.1735, 0.3919], ["H", "2i", 0.4982, 0.3815, 0.112], ["H", "2i", 0.4456, 0.8891, 0.8597], ["O", "2i", 0.3281, 0.7007, 0.4455], ["O", "2i", 0.4864, 0.7291, 0.2293]], "relaxed_in": "r²SCAN+rVV10", "before_relaxation": {"source": "a measured one from the Crystallography Open Database", "space_group": "P-1", "cell": {"a": 6.352, "b": 7.033, "c": 10.437, "alpha": 83.3, "beta": 77.06, "gamma": 77.61}, "sites": [["C", "2i", 0.0019, 0.3185, 0.2251], ["C", "2i", 0.0448, 0.8166, 0.1449], ["C", "2i", 0.0631, 0.7856, 0.2866], ["C", "2i", 0.0817, 0.2323, 0.4776], ["C", "2i", 0.109, 0.1978, 0.612], ["C", "2i", 0.1317, 0.7094, 0.5439], ["C", "2i", 0.173, 0.6631, 0.6694], ["C", "2i", 0.2192, 0.2563, 0.2405], ["C", "2i", 0.2545, 0.2159, 0.3676], ["C", "2i", 0.2862, 0.734, 0.3115], ["C", "2i", 0.4096, 0.2377, 0.1233], ["H", "2i", 0.027, 0.646, 0.861], ["H", "2i", 0.102, 0.163, 0.859], ["H", "2i", 0.107, 0.924, 0.103], ["H", "2i", 0.113, 0.701, 0.1], ["H", "2i", 0.252, 0.171, 0.6251], ["H", "2i", 0.319, 0.62, 0.6794], ["H", "2i", 0.3544, 0.2474, 0.0438], ["H", "2i", 0.394, 0.18, 0.383], ["H", "2i", 0.4893, 0.3403, 0.1199], ["H", "2i", 0.4941, 0.8865, 0.8684], ["O", "2i", 0.3106, 0.6947, 0.44], ["O", "2i", 0.4536, 0.7212, 0.2286]]}}, "notes_on_the_results": {"notes": ["DFT reaches this structure both by itself and after a learned potential has taken the relaxation's first steps. No distortion of lower symmetry was looked for, except any that an order of spins or orbitals brings, so the crystal may be unstable against one.", "Its volume ends 9% smaller than in the measured structure from which it began. The calculation leaves out thermal and zero-point expansion.", "The strongest bonds, judged by their lengths, form separate C₁₁H₁₀O₂ groups, and the shortest contact between those is H–H at 2.19 Å. Between atoms other than H it is C–O at 3.24 Å.", "No moments survive from a start with parallel spins.", "The band gap is indirect, from Γ to a point near k = (0.19, 0.43, −0.26). The least direct gap lies at the zone-boundary point k = (0, 0, 0.5). Here k is in the reciprocal axes of the conventional cell."]}, "run_times": {"relaxation_and_ground_state": ["The learned potential PET-MAD, first guess at the structure, which DFT may not use (46 atoms): 26 s on 4 vCPUs (AMD EPYC).", "r²SCAN+rVV10 single point, 2 runs (46 atoms, 24 k-points, spin-polarised): 15 to 16 s each on 16 vCPUs (Intel Xeon).", "r²SCAN+rVV10 relaxation, 5 runs (46 atoms): from 13 s (18 k-points, 10 steps) to 61 s (108 k-points, 2 steps) on 16 vCPUs, summing to 2.2 min.", "r²SCAN+rVV10 single point with band energies, 2 runs (46 atoms, 32 k-points): 14 s (bands at 52 k-points) and 27 s (bands at 113 k-points) on 16 vCPUs (Intel Xeon).", "Together these used 56 vCPU-minutes."]}}